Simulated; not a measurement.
{"formula": "CuMoO4", "space_group": "P-1", "property": "core-level shift in X-ray photoemission", "of": {"line": "O 1s", "reference": "IrO₂, in space group 136"}, "method": {"name": "r²SCAN without spin–orbit coupling, with a core electron taken out of one atom in a supercell of 48 atoms, and the valence electrons relaxed (ΔSCF). Our own script subtracts the reference crystal's result", "program": "VASP 6.6.1, with our DFT code and pydefect 0.10.1 for a charged supercell's images", "known_error": "Our only tests on magnets were ten lines of Fe, Co, Ni, NiO, Co₃Sn₂S₂, CuBi₂O₄ and VN (to which r²SCAN gives moments), of which divalent Cu's lay 1.5 eV below the measured one, and the others from 0.7 below to 0.4 above, while in ionic oxides without moments most lines were about 1 eV too high."}, "notes": ["The spins were started in the crystal's antiferromagnetic order. The reference, IrO₂, is calculated with no moments allowed, so any shift includes what the moments themselves do.", "The hole leaves the supercell charged. The screening part includes a correction of +0.39 eV for its periodic images, with the electrons' permittivity of 5.1 to 7.4 that our DFT code gives in PBEsol+U.", "Counted from the valence band's top, as the known error's measurements of such crystals are too, a shift tells as much of that top as of the atom's charge. Counted from the Fermi level, as most spectra are, the line would lie higher by up to that top's real distance from the conduction band. The top is r²SCAN's, whose error differs between kinds of state, so a small shift between two crystals with unlike tops may be the functional's.", "The sites of O are numbered as the structure lists them, and a value without a site is the mean over its atoms.", "A positive shift is a higher binding energy than the reference's. The initial-state part is from the level's depth in the ground state, and the screening part is positive where the hole is screened less well than in the reference. Satellites, vibrations and surfaces are left out.", "The level's depth is from the crystal's own cell, and the screening part from two runs of the supercell with the same settings, with the hole and without. There the hole's atom is a species of its own, and the others may have softer PAW files.", "The reference was calculated at its measured structure.", "The remaining notes are on the crystal's structure and ground state.", "A non-collinear magnetic order, of which none was calculated, may be lower.", "r²SCAN can choose the wrong magnetic order, or give one to a crystal that really has none."], "caution": "The crystal's structure or ground state is in some doubt; see the notes after the results.", "values": {"binding_energy_from_the_valence_band_top_eV": 528.65, "binding_energy_shift_eV": -1.35, "initial_state_part_eV": -2.16, "screening_part_eV": 0.81, "binding_energy_from_the_valence_band_top_by_site_eV": {"O1": 528.72, "O2": 528.99, "O3": 528.51, "O4": 528.39}, "binding_energy_shift_by_site_eV": {"O1": -1.28, "O2": -1.01, "O3": -1.49, "O4": -1.61}, "initial_state_part_by_site_eV": {"O1": -2.12, "O2": -1.82, "O3": -2.22, "O4": -2.48}, "screening_part_by_site_eV": {"O1": 0.83, "O2": 0.81, "O3": 0.73, "O4": 0.87}, "counted_from": "the valence band's top", "reference_counted_from": "the Fermi level"}, "structure": {"cell": {"a": 4.743, "b": 4.86, "c": 5.881, "alpha": 88.53, "beta": 80.57, "gamma": 86.95}, "sites": [["Cu", "2i", 0.011, 0.2476, 0.3465], ["Mo", "2i", 0.464, 0.2565, 0.8247], ["O", "2i", 0.2337, 0.9027, 0.3795], ["O", "2i", 0.2482, 0.4317, 0.6466], ["O", "2i", 0.2807, 0.9543, 0.9085], ["O", "2i", 0.2885, 0.4261, 0.1225]], "relaxed_in": "r²SCAN", "starting_structure": "a measured one from the Crystallography Open Database"}, "ground_state": {"method": "r²SCAN", "program": "our DFT code", "energy_above_hull_meV_per_atom": 0, "magnetic_order": "antiferromagnetic"}, "notes_on_the_results": {"notes": ["The remaining notes are on the crystal's structure and ground state.", "Without a U, the gap in r²SCAN of a compound with moments on an open d shell can be several times too narrow."]}, "run_times": {"this_property": ["Our DFT code, PBEsol+U DFPT permittivity and Born charges with their ground state (24 atoms, 72 k-points, 288-point k-mesh for the field's response in a reduced basis, spin-polarised): 5.8 min on 32 vCPUs (AMD EPYC).", "pydefect, image-charge correction: 2 s on 4 vCPUs (Intel Xeon).", "Its runs, timed or not, include those on its reference."]}}